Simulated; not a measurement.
{"formula": "BaNb2F12", "space_group": "P1", "property": "Raman spectrum", "method": {"name": "harmonic modes at Γ, from force constants, Born charges and Raman tensors by perturbation theory in r²SCAN, with Placzek's formula for a powder's areas at 532 nm and 300 K, off resonance", "program": "The DFT code, with our own scripts for the modes, their symmetries and their areas", "known_error": "In our tests on 40 insulators, half of 110 measured Raman lines were met within 1.4%, and nine in ten within 7%; the line of largest area was the one that is measured strongest in 8 of 10 crystals (whose spectra we took from memory), and no efficiency was set against a measured one."}, "notes": ["Strongest means of largest area. Widths aren't calculated, and a narrow line may stand taller.", "Only a few kinds of bond are examined in naming a mode's motion, so it may also stretch others.", "Stability away from Γ wasn't calculated.", "The remaining notes are on the crystal's structure and ground state.", "The gap of a halide in r²SCAN is typically 25 to 35% too narrow, by our tests."], "caution": "Some of these results are doubtful; see the notes after them.", "structure": {"cell": {"a": 5.683, "b": 5.68, "c": 8.769, "alpha": 79.09, "beta": 85.63, "gamma": 62.79}, "sites": [["Ba", "1a", 0, 0, 0], ["Nb", "1a", 0.3573, 0.2681, 0.2209], ["Nb", "1a", 0.3333, 0.4605, 0.6364], ["F", "1a", 0.0032, 0.7093, 0.5547], ["F", "1a", 0.124, 0.1261, 0.2978], ["F", "1a", 0.2249, 0.6231, 0.261], ["F", "1a", 0.6496, 0.1953, 0.751], ["F", "1a", 0.4478, 1.0128, 0.0743], ["F", "1a", 0.279, 0.6889, 0.7812], ["F", "1a", 0.3731, 0.2385, 0.4745], ["F", "1a", 0.547, 0.4095, 0.0618], ["F", "1a", 0.5361, 0.5908, 0.5058], ["F", "1a", 0.7065, 0.0223, 0.2833], ["F", "1a", 1.1684, 0.2578, 0.7583], ["F", "1a", 1.0705, 0.4709, 0.0599]], "relaxed_in": "r²SCAN", "starting_structure": "a calculated one from the Open Quantum Materials Database"}, "values": {"lines_allowed_by_symmetry": 42, "strongest_line_cm-1": 670, "strongest_line_percent_of_area": 10, "strongest_line_efficiency_1e-9_per_cm_per_sr": 14, "total_efficiency_1e-9_per_cm_per_sr": 140, "lines": [{"frequency_cm-1": 41, "symmetry": "A", "area_percent_of_strongest": null, "kinetic_energy_and_motion": "F 95%; turns Nb₂F₁₂ groups"}, {"frequency_cm-1": 52, "symmetry": "A", "area_percent_of_strongest": 6, "kinetic_energy_and_motion": "F 64%, Nb 29%; turns Nb₂F₁₂ groups"}, {"frequency_cm-1": 57, "symmetry": "A", "area_percent_of_strongest": 7, "kinetic_energy_and_motion": "F 93%; bends Nb₂F₁₂ groups"}, {"frequency_cm-1": 63, "symmetry": "A", "area_percent_of_strongest": 7, "kinetic_energy_and_motion": "F 67%, Nb 25%; turns Nb₂F₁₂ groups"}, {"frequency_cm-1": 77, "symmetry": "A", "area_percent_of_strongest": 31, "kinetic_energy_and_motion": "F 74%, Ba 19%"}, {"frequency_cm-1": 87, "symmetry": "A", "area_percent_of_strongest": 17, "kinetic_energy_and_motion": "F 80%; bends Nb₂F₁₂ groups"}, {"frequency_cm-1": 91, "symmetry": "A", "area_percent_of_strongest": 17, "kinetic_energy_and_motion": "F 61%, Ba 28%"}, {"frequency_cm-1": 97, "symmetry": "A", "area_percent_of_strongest": 13, "kinetic_energy_and_motion": "F 70%, Ba 25%; bends Nb₂F₁₂ groups"}, {"frequency_cm-1": 108, "symmetry": "A", "area_percent_of_strongest": 9, "kinetic_energy_and_motion": "F 87%; bends Nb₂F₁₂ groups"}, {"frequency_cm-1": 113, "symmetry": "A", "area_percent_of_strongest": 24, "kinetic_energy_and_motion": "F 46%, Ba 44%"}, {"frequency_cm-1": 115, "symmetry": "A", "area_percent_of_strongest": 7, "kinetic_energy_and_motion": "F 56%, Ba 41%"}, {"frequency_cm-1": 123, "symmetry": "A", "area_percent_of_strongest": 5, "kinetic_energy_and_motion": "F 89%; bends Nb₂F₁₂ groups"}, {"frequency_cm-1": 128, "symmetry": "A", "area_percent_of_strongest": 7, "kinetic_energy_and_motion": "F 76%, Nb 24%; bends Nb₂F₁₂ groups"}, {"frequency_cm-1": 137, "symmetry": "A", "area_percent_of_strongest": 6, "kinetic_energy_and_motion": "F 82%; bends Nb₂F₁₂ groups"}, {"frequency_cm-1": 165, "symmetry": "A", "area_percent_of_strongest": 12, "kinetic_energy_and_motion": "F 86%; bends Nb₂F₁₂ groups"}, {"frequency_cm-1": 198, "symmetry": "A", "area_percent_of_strongest": 29, "kinetic_energy_and_motion": "F 85%; bends Nb₂F₁₂ groups"}, {"frequency_cm-1": 203, "symmetry": "A", "area_percent_of_strongest": 28, "kinetic_energy_and_motion": "F 80%, Nb 19%; bends Nb₂F₁₂ groups"}, {"frequency_cm-1": 217, "symmetry": "A", "area_percent_of_strongest": 6, "kinetic_energy_and_motion": "F 61%, Nb 38%; bends Nb₂F₁₂ groups"}, {"frequency_cm-1": 237, "symmetry": "A", "area_percent_of_strongest": 28, "kinetic_energy_and_motion": "F 80%, Nb 19%; bends Nb₂F₁₂ groups"}, {"frequency_cm-1": 238, "symmetry": "A", "area_percent_of_strongest": 13, "kinetic_energy_and_motion": "F 95%; bends Nb₂F₁₂ groups"}, {"frequency_cm-1": 263, "symmetry": "A", "area_percent_of_strongest": 29, "kinetic_energy_and_motion": "F 81%, Nb 19%; bends Nb₂F₁₂ groups"}, {"frequency_cm-1": 269, "symmetry": "A", "area_percent_of_strongest": 13, "kinetic_energy_and_motion": "F 86%; bends Nb₂F₁₂ groups"}, {"frequency_cm-1": 274, "symmetry": "A", "area_percent_of_strongest": 20, "kinetic_energy_and_motion": "F 89%; bends Nb₂F₁₂ groups"}, {"frequency_cm-1": 279, "symmetry": "A", "area_percent_of_strongest": 24, "kinetic_energy_and_motion": "F 94%; bends Nb₂F₁₂ groups"}, {"frequency_cm-1": 282, "symmetry": "A", "area_percent_of_strongest": 28, "kinetic_energy_and_motion": "F 87%; bends Nb₂F₁₂ groups"}, {"frequency_cm-1": 294, "symmetry": "A", "area_percent_of_strongest": 15, "kinetic_energy_and_motion": "F 92%; bends Nb₂F₁₂ groups"}, {"frequency_cm-1": 320, "symmetry": "A", "area_percent_of_strongest": 18, "kinetic_energy_and_motion": "F 89%; bends Nb₂F₁₂ groups"}, {"frequency_cm-1": 330, "symmetry": "A", "area_percent_of_strongest": 26, "kinetic_energy_and_motion": "F 94%; bends Nb₂F₁₂ groups"}, {"frequency_cm-1": 358, "symmetry": "A", "area_percent_of_strongest": 36, "kinetic_energy_and_motion": "F 95%; bends Nb₂F₁₂ groups"}, {"frequency_cm-1": 373, "symmetry": "A", "area_percent_of_strongest": 47, "kinetic_energy_and_motion": "F 98%; bends Nb₂F₁₂ groups"}, {"frequency_cm-1": 442, "symmetry": "A", "area_percent_of_strongest": 3, "kinetic_energy_and_motion": "F 98%; stretches Nb–F antisymmetrically"}, {"frequency_cm-1": 460, "symmetry": "A", "area_percent_of_strongest": 3, "kinetic_energy_and_motion": "F 97%; stretches Nb–F antisymmetrically"}, {"frequency_cm-1": 471, "symmetry": "A", "area_percent_of_strongest": 13, "kinetic_energy_and_motion": "F 94%; stretches Nb–F antisymmetrically"}, {"frequency_cm-1": 520, "symmetry": "A", "area_percent_of_strongest": 26, "kinetic_energy_and_motion": "F 92%; stretches Nb–F antisymmetrically"}, {"frequency_cm-1": 545, "symmetry": "A", "area_percent_of_strongest": 8, "kinetic_energy_and_motion": "F 81%, Nb 19%; stretches Nb–F antisymmetrically"}, {"frequency_cm-1": 571, "symmetry": "A", "area_percent_of_strongest": 18, "kinetic_energy_and_motion": "F 82%, Nb 18%; stretches Nb–F antisymmetrically"}, {"frequency_cm-1": 622, "symmetry": "A", "area_percent_of_strongest": 15, "kinetic_energy_and_motion": "F 78%, Nb 22%; stretches Nb–F antisymmetrically"}, {"frequency_cm-1": 643, "symmetry": "A", "area_percent_of_strongest": 34, "kinetic_energy_and_motion": "F 77%, Nb 23%; stretches Nb–F antisymmetrically"}, {"frequency_cm-1": 650, "symmetry": "A", "area_percent_of_strongest": 85, "kinetic_energy_and_motion": "F 81%, Nb 19%; stretches Nb–F"}, {"frequency_cm-1": 670, "symmetry": "A", "area_percent_of_strongest": 100, "kinetic_energy_and_motion": "F 95%; stretches Nb–F"}, {"frequency_cm-1": 675, "symmetry": "A", "area_percent_of_strongest": 48, "kinetic_energy_and_motion": "F 78%, Nb 22%; stretches Nb–F antisymmetrically"}, {"frequency_cm-1": 707, "symmetry": "A", "area_percent_of_strongest": 97, "kinetic_energy_and_motion": "F 92%; stretches Nb–F"}], "optical_modes_by_where_symmetry_allows_them": {"Raman and infrared": "42A"}, "mean_electronic_permittivity": 2.2}, "ground_state": {"method": "r²SCAN", "program": "dft", "energy_above_hull_meV_per_atom": 26, "magnetic_order": "none"}, "notes_on_the_results": {"notes": ["Its lines under 50 cm⁻¹ aren't counted among the strongest, in the shares or in the efficiencies. They lie close to the laser's own line, and their areas go nearly as the inverse square of an unsure frequency. As calculated, and in percent of the strongest line above 50 cm⁻¹, the area is 28 at 41 cm⁻¹.", "The line at 707 cm⁻¹ is 97% as strong as the strongest, so a small error could make them change places.", "In the vibration at 670 cm⁻¹, with the largest move of an atom taken as 0.1 Å, the first-order changes of length include −0.02 to +0.11 Å for Nb–F (1.85 to 2.20 Å long, and changing most at 1.87) and −0.02 to +0.02 Å for Ba–F (2.67 to 3.13 Å long, and changing most at 2.75).", "For the three strongest lines above 50 cm⁻¹, the sites with at least 15% of the kinetic energy are: F2 (52%) and F10 (22%) in the A line at 670 cm⁻¹; F1 (48%) and F9 (30%) in the A line at 707 cm⁻¹; F6 (29%) in the A line at 650 cm⁻¹. An element's sites are numbered in the structure's order.", "Polar modes are given at their transverse frequencies, with only the Raman area that is scattered within about 15 cm⁻¹ of those. Their longitudinal and oblique waves scatter at other frequencies, up to 730 cm⁻¹, and are left out of the lines, the total and the shares.", "The remaining notes are on the crystal's structure and ground state.", "The crystal's relaxation moved far from the starting structure."]}, "run_times": {"this_property": ["r²SCAN DFPT Γ-point phonons, permittivity and Born charges with their ground state (15 atoms, 40 k-points, further k-points of its own for the field's response): 44 s on 16 vCPUs (Intel Xeon).", "r²SCAN DFPT Raman tensors and χ⁽²⁾ with their ground state (15 atoms, 18 k-points, further k-points of its own for the field's response): 39 s on 16 vCPUs (Intel Xeon).", "Together these used 22 vCPU-minutes."]}}